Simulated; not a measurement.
{"formula": "RbSb2", "space_group": "C2/m", "property": "surface energy and band edges", "of": {"face": "(2 0 -1)", "termination": "Rb, with Sb at 1.15 Å beneath it as cut"}, "method": {"name": "r²SCAN+rVV10 on a slab, with HSE06 for the band edges that are marked so", "program": "dft", "known_error": "In our tests on ten faces, ionisation energies were on average 0.4 eV off in HSE06 and 0.8 in r²SCAN, and up to 1.1 and 1.7 too low (MgO), and seven faces' affinities 0.3 and 0.4 eV off on average, and up to 0.9 and 1.2; the surface energy is untested."}, "notes": ["The cut breaks 15.1 Rb–Sb (3.80 to 3.87 Å) bonds per nm², for the two new faces together.", "The slab is bare and stoichiometric. A learned potential (PET-OMat) chose its cut and starting positions, from which r²SCAN+rVV10 relaxed it, with its middle held. A reconstruction may have been missed.", "The values leave out spin–orbit coupling.", "The remaining notes are on the crystal's structure and ground state.", "Without spin–orbit coupling, a narrow gap in r²SCAN+rVV10 of a compound of Sb, Te, Hg or Tl can be too wide as well as too narrow."], "structure": {"cell": {"a": 13.911, "b": 4.166, "c": 8.592, "beta": 105.25}, "sites": [["Rb", "4i", 0.1637, 0, 0.1993], ["Sb", "4i", 0.0968, 0, 0.6093], ["Sb", "4i", 0.4331, 0, 0.1847]], "relaxed_in": "r²SCAN+rVV10", "starting_structure": "a calculated one from the Materials Project", "slab": {"atoms": 24, "thickness_A": 24.2, "surface_cell": {"a": 4.17, "b": 9.75, "gamma": 77.7}}}, "values": {"surface_energy_J_per_m2": 0.31, "ionisation_energy_eV": 2.8, "electron_affinity_eV": 2.18, "ionisation_energy_hse06_eV": 2.95, "electron_affinity_hse06_eV": 2.07, "gap_at_face_eV": 0.62, "tensile_surface_stress_averaged_over_directions_N_per_m": 0.2, "outer_atoms_move_out_from_slab_middle_A": {"Rb": -0.37}}, "ground_state": {"method": "r²SCAN+rVV10", "program": "dft", "energy_above_hull_meV_per_atom": 0, "magnetic_order": "none"}, "notes_on_the_results": {"notes": ["Another cut of this face gives 0.45 J/m²."]}, "run_times": {"this_property": ["The learned potential PET-OMat, first guess at the structure, which DFT may not use (6 atoms): 10 s on 4 vCPUs (AMD EPYC).", "The learned potential PET-OMat, screening and relaxations of candidate slabs, 3 runs (at most 128 atoms): from 18 s (1 face) to 3.1 min (15 faces) on 16 vCPUs, summing to 3.9 min.", "r²SCAN+rVV10 relaxation in a fixed cell, 9 runs (cell with vacuum): from 11 s (12 atoms, 18 k-points, 5 steps) to 2.2 min (24 atoms, 36 k-points, 6 steps) on 16 vCPUs (Intel Xeon), summing to 6.6 min.", "r²SCAN+rVV10 single point, 8 runs: from 12 s (12 atoms, 8 k-points, cell with vacuum) to 24 s (12 atoms, 28 k-points, cell with vacuum) on 4 vCPUs (Intel Xeon), summing to 2.4 min.", "r²SCAN+rVV10 single point, 8 runs: from 23 s (18 atoms, 15 k-points, cell with vacuum) to 1.8 min (24 atoms, 78 k-points, cell with vacuum) on 16 vCPUs (Intel Xeon), summing to 5.3 min.", "r²SCAN+rVV10 single point with band energies, 3 runs (cell with vacuum): from 26 s (18 atoms, 28 k-points, bands at 26 k-points) to 38 s (24 atoms, 21 k-points, bands at 24 k-points) on 16 vCPUs (Intel Xeon), summing to 91 s.", "r²SCAN+rVV10 single point with band energies, 2 runs (6 atoms, bands at 1 k-point): 7 s (96 k-points) and 16 s (80 k-points) on 4 vCPUs (Intel Xeon).", "HSE06 single point with band energies (6 atoms, 80 k-points, bands at 4 k-points): 16 s on 16 vCPUs (Intel Xeon).", "HSE06 single point, 4 runs (cell with vacuum): from 18 s (12 atoms, 8 k-points) to 53 s (18 atoms, 15 k-points) on 16 vCPUs (Intel Xeon), summing to 2.9 min.", "Together these used 5.7 vCPU-hours.", "These runs were for 4 cuts of its faces together."]}}